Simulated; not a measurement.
{"formula": "LiTi2O4", "space_group": "P2/m", "property": "orbital make-up of the electronic states", "method": {"name": "r²SCAN+U (U = 1.4 eV on Ti), with Löwdin's projections of the states", "program": "our DFT code", "known_error": "In our tests on eleven compounds of Cr to Ni, VASP's U, which acts on other orbitals than our DFT code's, gave the d states 1 to 9 points more of the valence edge, in one made the lowest empty state another band's, and moved the d states' centre up by up to 0.4 eV and the anion's p down by up to 0.6 in the five where those were compared, while another choice of orbitals often changes a share by 10 to 60% of itself."}, "notes": ["Our DFT code projects the states on free atoms' orbitals, made orthogonal by Löwdin's method, and our own script averages over energy, so counts and shares are approximate.", "A shell's centre is the mean energy of the middle 80% of its filled states, over all its element's atoms, and its marks are the means around their 10% and 90% points. Its count includes its share of the bonds, so a formally empty shell has one too.", "What a shell has below the lowest energy that is counted, as in the 2s bands of N, O and F, is left out, so its count can be short.", "Energies are from the Fermi level, and states are counted down to −12 eV. A shell may have gaps between its marks, so its centre is a mean and needn't be a level. Weight in a distant band can pull a mark far out, and the centre too.", "The U lowers the filled states of the shell that it acts on and raises the empty ones, so these figures depend on its size.", "Densities of states are of both spins, and are converged to about 5%, except beside narrow peaks and in dips. Those at the Fermi level are averaged over about 0.1 eV, so beside a steep edge they take in its tail.", "The rest of the states lies in shells that aren't named, such as most elements' outer s, or in no orbital, as between the atoms. Most metals' empty p shells aren't projected on, so their neighbours' counts and shares take in part of that weight.", "The remaining notes are on the crystal's structure and ground state.", "The crystal's structure is within 0.1 Å of space group C2/m.", "r²SCAN+U can choose the wrong magnetic order, or give one to a crystal that really has none.", "A U can give moments to a compound with one d electron that really has none, as it does the metal SrVO₃, and VO₂, whose ions really pair.", "With a U, an order of the d orbitals can distort a crystal far more than it really does."], "caution": "The crystal's structure or ground state is in some doubt; see the notes after the results.", "structure": {"cell": {"a": 5.99, "b": 5.915, "c": 8.477, "beta": 90.53}, "sites": [["Li", "2m", 0.2448, 0, 0.3725], ["Li", "2n", 0.2529, 0.5, 0.1234], ["Ti", "1a", 0, 0, 0], ["Ti", "1d", 0.5, 0, 0], ["Ti", "1f", 0, 0.5, 0.5], ["Ti", "1h", 0.5, 0.5, 0.5], ["Ti", "4o", 0.2533, 0.2521, 0.7505], ["O", "2m", 0.0269, 0, 0.7656], ["O", "2m", 0.4809, 0, 0.767], ["O", "2n", 0.0235, 0.5, 0.7335], ["O", "2n", 0.4762, 0.5, 0.7391], ["O", "4o", 0.2452, 0.2748, 0.5146], ["O", "4o", 0.2582, 0.2298, 0.9821]], "relaxed_in": "r²SCAN+U (U = 1.4 eV on Ti)", "starting_structure": "a measured one from the Crystallography Open Database"}, "values": {"filled_shells": {"Ti 3d": {"electrons_per_atom": 2.0, "centre_eV": -5.31, "lower_mark_eV": -7.3, "upper_mark_eV": -0.5}, "O 2p": {"electrons_per_atom": 5.0, "centre_eV": -5.6, "lower_mark_eV": -7.1, "upper_mark_eV": -4.1}}, "states_at_the_fermi_level_per_eV_per_atom": 0.064, "mean_states_per_eV_per_atom_in_ranges_from_the_fermi_level": {"−1.5 to 0 eV": 0.095, "−0.3 to 0 eV": 0.075, "0 to 0.3 eV": 0.16, "0 to 1.5 eV": 0.7}, "shares_at_the_fermi_level_percent": {"Ti 3d": 87, "O 2p": 12, "the rest": 2}, "states_at_the_fermi_level_per_eV_per_atom_of_its_element": {"Ti 3d": 0.19, "O 2p": 0.013}}, "ground_state": {"method": "r²SCAN+U", "program": "our DFT code", "energy_above_hull_meV_per_atom": 2, "magnetic_order": "ferrimagnetic", "kind_of_order_is_decided_in_this_method": false}, "notes_on_the_results": {"notes": ["Within 1.5 eV of the Fermi level the density of states, per eV and atom and averaged over about 0.1 eV, is highest (1.22) at +1.10 eV. Unaveraged, it is under 0.002, as in a gap or a very light band, from about −3.67 to −1.17 eV.", "The remaining notes are on the crystal's structure and ground state.", "The crystal's relaxation began in space group Fd-3m with 14 atoms in the primitive cell, and didn't keep that symmetry.", "One compound that might be among its lowest competing phases, Li₅Ti₁₂O₂₄ (from the Materials Project, space group P3m1, with 123 atoms in its primitive cell), went uncalculated, so the energy above the hull may be too low.", "The magnetic order is undecided, since the runs disagree on how the lowest states rank.", "Against the structure on which the magnetic orders were first compared, the lowest one's relaxation strains the crystal by up to 2.0% and shifts atoms by up to 0.08 Å.", "The electrons with a U may settle in several states, and this is the lowest that a search found in this cell.", "The crystal comes out as a metal with its U, which suits insulators: a U favours moments, and an order of charges or orbitals that would open a gap can be missed."]}, "run_times": {"this_property": ["Our DFT code, r²SCAN+U single point with density of states (28 atoms, 180 k-points, 968-point k-mesh for the density of states, spin-polarised): 5.8 min on 16 vCPUs (AMD EPYC)."]}}